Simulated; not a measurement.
{"formula": "LaRu4Sb12", "space_group": "Im-3", "property": "Mössbauer parameters", "of": {"nucleus": "121Sb"}, "method": {"name": "r²SCAN", "program": "dft", "known_error": "In our tests its isomer shifts missed 16 measured ones by 0.5 mm/s on average, and its quadrupole couplings missed 83 measured ones of various elements, three of them Sb's, by 10% in the median."}, "notes": ["The parameters are for atoms at rest. Velocities are for the γ ray of 37.13 keV. The coupling is eQVzz, for the ground level's tabulated quadrupole moment Q of −543 mb (Stone, IAEA, INDC(NDS)-0833, 2021).", "The isomer shift is against InSb, from the density at the nucleus by a straight line that is fitted to the measured shifts of 16 sites. In our tests that line put InSb itself at +0.47 mm/s, and not at zero. How well it ranks similar crystals hasn't been tested.", "Spin–orbit coupling is left out, which can move the gradients at and beside Sb. In our tests it moved some heavy elements' by next to nothing, and Bi's in Bi₂Se₃ by over half."], "structure": {"cell": {"a": 9.337}, "sites": [["La", "2a", 0, 0, 0], ["Ru", "8c", 0.25, 0.25, 0.25], ["Sb", "24g", 0, 0.1582, 0.3413]], "relaxed_in": "r²SCAN", "starting_structure": "a calculated one from the Materials Project"}, "values": {"sites": {"Sb": {"isomer_shift_mm_per_s": -0.26, "quadrupole_coupling_mm_per_s": 8.44, "Vzz_1e21_V_per_m2": -19.3, "asymmetry": 0.39, "Vzz_axis": "along ⟨100⟩"}}}, "ground_state": {"method": "r²SCAN", "program": "dft", "energy_above_hull_meV_per_atom": 0, "magnetic_order": "none"}, "notes_on_the_results": {"notes": ["By Löwdin's projections, Sb's valence shell holds 1.64 s and 3.25 p electrons, of which the p orbital along the axis of Vzz holds 1.18 electrons, and the two across it 1.04 each on average. These counts move charge from anions to cations, so they compare only between sites with like neighbours, and to about 0.03 electron. In our tests an imbalance of under 0.2 electron followed the gradient poorly. In a few test crystals an s electron was worth about −19 mm/s of shift, and a p electron +1.", "The remaining notes are on the crystal's structure and ground state.", "The ground state's Fermi level lies about 0.7 eV below a gap of about 0.4 eV, with 1 hole between them for every 17 atoms."]}, "run_times": {"this_property": ["r²SCAN single point with electric field gradients (17 atoms, 8×8×8 k-mesh): 12 s on 16 vCPUs (AMD EPYC).", "r²SCAN single point with electric field gradients (17 atoms, 6×6×6 k-mesh): 23 s on 4 vCPUs (AMD EPYC).", "r²SCAN single point (17 atoms, 6×6×6 k-mesh): 35 s on 4 vCPUs (AMD EPYC).", "Together these used 7.1 vCPU-minutes."]}}